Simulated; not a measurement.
{"formula": "YbPdAuSi2", "space_group": "I-4m2", "property": "Mössbauer parameters", "of": {"nucleus": "197Au"}, "method": {"name": "r²SCAN", "program": "dft", "known_error": "Those of linear gold(I) were 11 to 38% too small, and those of square-planar gold(III) up to 1.9 mm/s off, most of all where the measured one is near zero."}, "notes": ["Spin–orbit coupling is left out, which can move the gradients at and beside Yb and Au. In our tests it moved some heavy elements' by next to nothing, and Bi's in Bi₂Se₃ by over half.", "The line was fitted to shifts from −1.47 to +2.45 mm/s, so one outside that range may be further off.", "The remaining notes are on the crystal's structure and ground state.", "r²SCAN binds trivalent Yb too weakly, by about 0.6 eV for each Yb atom beyond its usual error, and divalent YbCl₂ by 0.4, in our tests against measurement. It also puts Yb's filled 4f levels too high, which narrows the gap of a compound of divalent Yb or closes it."], "caution": "The crystal's structure or ground state is in some doubt; see the notes after the results.", "values": {"sites": {"Au": {"isomer_shift_mm_per_s": null, "quadrupole_splitting_mm_per_s": -0.08, "Vzz_1e21_V_per_m2": -0.74, "asymmetry": 0, "Vzz_axis": "along c"}}}, "structure": {"cell": {"a": 4.205, "c": 9.985}, "sites": [["Yb", "2a", 0, 0, 0], ["Pd", "2c", 0, 0.5, 0.25], ["Au", "2d", 0, 0.5, 0.75], ["Si", "4e", 0, 0, 0.3849]], "relaxed_in": "r²SCAN", "starting_structure": "a calculated one from the Open Quantum Materials Database"}, "ground_state": {"method": "r²SCAN", "program": "dft", "energy_above_hull_meV_per_atom": 0, "magnetic_order": "none"}, "notes_on_the_results": {"notes": ["The parameters are for atoms at rest. Velocities are for the γ ray of 77.3 keV. The splitting has the sign of eQVzz, for the ground level's tabulated quadrupole moment Q of +547 mb (Stone, IAEA, INDC(NDS)-0833, 2021).", "At Au the isomer shift comes out as +2.90 mm/s.", "At Au, a coarser mesh of k-points changes the quadrupole splitting by 0.01 mm/s.", "By Löwdin's projections in the DFT code, Au's d orbitals hold 9.54 electrons, and dxy + dx²−y² − (dxz + dyz)/2 − dz² is +0.01, with z along the axis of Vzz. These counts move charge from anions to cations, so they compare only between sites with like neighbours, and to about 0.03 electron. A positive imbalance makes Vzz more positive, but uneven p orbitals, which aren't counted, often outweigh it.", "The isomer shift is against a source in Pt, from the density at the nucleus by a straight line that is fitted to the measured shifts of 12 sites. It misses those by nearly a fifth of their range, so the shift isn't given as a value.", "The remaining notes are on the crystal's structure and ground state.", "Spin–orbit coupling takes the ground state's density of states at the Fermi level from 0.60 to 1.11 per eV per atom. So large a change may come from a sharp peak, and is then unreliable."]}, "run_times": {"this_property": ["r²SCAN single point with electric field gradients (5 atoms, 4,500 k-points): 40 s on 4 vCPUs (Intel Xeon).", "r²SCAN single point with electric field gradients on a coarser k-mesh as a check (5 atoms, 2,025 k-points): 61 s on 4 vCPUs (Intel Xeon).", "r²SCAN single point (5 atoms, 1,152 k-points): 45 s on 4 vCPUs (Intel Xeon).", "Together these used 9.7 vCPU-minutes."]}}